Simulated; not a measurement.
{"formula": "Co5Ni2Ga", "space_group": "Amm2", "property": "magnetic moments under pressure", "method": {"name": "r²SCAN, from cells of slightly less and more volume with the shape and atoms relaxed, at 0 K", "program": "dft", "known_error": "In our tests of r²SCAN on three strongly magnetic metals, the net moment's fall with pressure was within 12% of the measured one in two of them, but three times too small in YFe₂, and in 29 crystals whose d ln m/d ln V was 1 or more, another meta-GGA found no magnetic order in half, and typically differed by a factor of two in the rest."}, "notes": ["The remaining notes are on the crystal's structure and ground state.", "r²SCAN puts the magnetic metals Cr, Fe and Co too low in energy beside many of their compounds, so one that has been made can seem unstable, most of all where that element is among its competing phases.", "r²SCAN can give a metal moments that are too large, or that the real one lacks, and can choose the wrong order."], "caution": "Some of these results are doubtful; see the notes after them.", "structure": {"cell": {"a": 4.059, "b": 4.92, "c": 8.793}, "sites": [["Co", "2a", 0, 0, 0], ["Co", "4d", 0, 0.2499, 0.2535], ["Co", "4e", 0.5, 0.2454, 0.9059], ["Ni", "2a", 0, 0, 0.4978], ["Ni", "2b", 0.5, 0, 0.1592], ["Ga", "2b", 0.5, 0, 0.652]], "relaxed_in": "r²SCAN", "starting_structure": "a calculated one from the Open Quantum Materials Database"}, "values": {"log_moment_slope_with_log_volume": 0.65, "hydrostatic_bulk_modulus_GPa": 204}, "ground_state": {"method": "r²SCAN", "program": "dft", "energy_above_hull_meV_per_atom": 84, "magnetic_order": "ferromagnetic"}, "notes_on_the_results": {"notes": ["With 2% less and more volume (steps of 0.02 in ln V), and the shape and atoms relaxed, in the same magnetic order, the pressure changes by +4.28 and −3.87 GPa, which is a bulk modulus of 204 GPa. Each 1% of volume changes a by 0.34%, b by 0.32% and c by 0.34%.", "The integral of the spin density's size, which is 1.44 μB per atom, changes by −1.28% when squeezed and by +1.31% when stretched, so d ln m/d ln V is 0.65. The net moment changes by −0.113 and +0.118 μB per formula unit.", "Its elastic constants didn't settle whether the structure is mechanically stable, and these results are for it with its symmetry kept."]}, "run_times": {"this_property": ["r²SCAN relaxation in a fixed cell, 8 runs (8 atoms, 960 k-points, spin-polarised): from 63 s to 2.1 min (both of those: 3 steps) on 16 vCPUs (Intel Xeon), summing to 11 min."]}}